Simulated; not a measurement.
{"series": "Loss of OH from Sb(OH)ₙ as a radical, in the gas", "what_changes": "the number of ligands, n", "about": "These values are gathered from the members' own records, and the series may have further members that aren't given here. A pair of members is compared in the methods that have both. The methods disagree on it if two put it in opposite orders, each by more than any stated margin, and it's otherwise too close to tell if one is within that margin. Signs are counted likewise. A percentage is null where the mean size is within the margin. Agreement between methods doesn't show that they're right.", "quantities": [{"quantity": "the reaction's enthalpy at 298 K, in kJ/mol", "methods_and_checks": ["Single points, in Gaussian bases, on PBE0-D3(BJ) structures, with shared vibrational and spin–orbit terms. CCSD(T) is in a triple-zeta basis, with MP2's correction to quadruple zeta. A member may never have been made. The check that follows covers only the members that are marked as within it. On 36 measured main-group bond enthalpies (nearly all to H, halogens or alkyls, and none of them to Ga or In), ωB97M-V is off by a mean of 10 kJ/mol (3.1%), and passes the marks that were set beforehand."], "members": [{"member": "Sb(OH)3", "ωB97M-V": 376.5, "PBE0-D3(BJ)": 366.4, "r²SCAN-D4": 370.4, "ωB97M(2)": 383.7, "CCSD(T)": 377.6}, {"member": "Sb(OH)2", "ωB97M-V": 333.4, "PBE0-D3(BJ)": 325.3, "r²SCAN-D4": 327.6, "ωB97M(2)": 337.4, "CCSD(T)": 327.8}, {"member": "Sb(OH)", "ωB97M-V": 300.2, "PBE0-D3(BJ)": 295.1, "r²SCAN-D4": 299.4, "ωB97M(2)": 301.0, "CCSD(T)": 288.3}], "agreement": {"margin": 4.0, "all methods": {"on_each_member's_sign": {"agree": 3, "disagree": 0}, "on_each_pair's_order": {"agree": 3, "disagree": 0}}, "PBE0-D3(BJ) against ωB97M-V": {"on_each_member's_sign": {"agree": 3, "disagree": 0}, "on_each_pair's_order": {"agree": 3, "disagree": 0}, "mean_difference": -7.77, "mean_absolute_difference_as_percent_of_the_mean_size": 2.3, "mean_absolute_difference_in_changes_between_members_as_percent_of_their_mean_size": 6.6}, "r²SCAN-D4 against ωB97M-V": {"on_each_member's_sign": {"agree": 3, "disagree": 0}, "on_each_pair's_order": {"agree": 3, "disagree": 0}, "mean_difference": -4.23, "mean_absolute_difference_as_percent_of_the_mean_size": 1.3, "mean_absolute_difference_in_changes_between_members_as_percent_of_their_mean_size": 6.9}, "ωB97M(2) against ωB97M-V": {"on_each_member's_sign": {"agree": 3, "disagree": 0}, "on_each_pair's_order": {"agree": 3, "disagree": 0}, "mean_difference": 4.0, "mean_absolute_difference_as_percent_of_the_mean_size": 1.2, "mean_absolute_difference_in_changes_between_members_as_percent_of_their_mean_size": 8.4}, "CCSD(T) against ωB97M-V": {"on_each_member's_sign": {"agree": 3, "disagree": 0}, "on_each_pair's_order": {"agree": 3, "disagree": 0}, "mean_difference": -5.47, "mean_absolute_difference_as_percent_of_the_mean_size": 1.8, "mean_absolute_difference_in_changes_between_members_as_percent_of_their_mean_size": 17.0}}}, {"quantity": "the length of the bond that breaks, in Å", "methods_and_checks": ["Relaxed in PBE0-D3(BJ), in the DFT code. On 33 measured gas-phase bond lengths, PBE0-D3(BJ) is off by a mean of 0.009 Å (0.5%), and passes the marks that were set beforehand."], "members": [{"member": "Sb(OH)3", "PBE0-D3(BJ)": 1.962}, {"member": "Sb(OH)2", "PBE0-D3(BJ)": 1.963}, {"member": "Sb(OH)", "PBE0-D3(BJ)": 1.969}]}]}